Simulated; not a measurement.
{"series": "Responses to fields and strains: Fluorite oxides with 2 Yb on cation sites and 1 anion vacancy, in a cell of 32 formula units, stress-free", "what_changes": "the host", "about": "These values are gathered from the members' own records, and the series may have further members that aren't given here. A pair of members is compared in the methods that have both. The methods disagree on it if two put it in opposite orders, each by more than any stated margin, and it's otherwise too close to tell if one is within that margin. Signs are counted likewise. A percentage is null where the mean size is within the margin. Agreement between methods doesn't show that they're right.", "quantities": [{"quantity": "the polar phase's mean static permittivity", "methods_and_checks": ["DFT, for one domain at 0 K, from structures that the learned potential PET-MAD proposed. Each functional has its own relaxations. Against measurements, the static permittivity of stress-free cells in r²SCAN+rVV10 had errors of −31 to +145% (8 values) in HfO2 and its alloys and −11 to +27% (6 values) in ZrO2 and its alloys."], "members": [{"member": "Hf0.5Zr0.5O2", "r²SCAN+rVV10": 22.6, "r²SCAN": 23.3, "PBEsol": 23.9, "LDA": 22.6, "HSE06": 22.5}, {"member": "HfO2", "r²SCAN+rVV10": 20.8, "r²SCAN": 21.5, "PBEsol": 22.1, "LDA": 21.0, "HSE06": 20.7}, {"member": "ZrO2", "r²SCAN+rVV10": 25.0, "r²SCAN": 25.8, "PBEsol": 26.3, "LDA": 24.7, "HSE06": 24.8}], "agreement": {"margin": 0.2, "all methods": {"on_each_member's_sign": {"agree": 3, "disagree": 0}, "on_each_pair's_order": {"agree": 3, "disagree": 0}}, "r²SCAN against r²SCAN+rVV10": {"on_each_member's_sign": {"agree": 3, "disagree": 0}, "on_each_pair's_order": {"agree": 3, "disagree": 0}, "mean_difference": 0.733, "mean_absolute_difference_as_percent_of_the_mean_size": 3.2, "mean_absolute_difference_in_changes_between_members_as_percent_of_their_mean_size": 2.4}, "PBEsol against r²SCAN+rVV10": {"on_each_member's_sign": {"agree": 3, "disagree": 0}, "on_each_pair's_order": {"agree": 3, "disagree": 0}, "mean_difference": 1.3, "mean_absolute_difference_as_percent_of_the_mean_size": 5.7, "mean_absolute_difference_in_changes_between_members_as_percent_of_their_mean_size": 0.0}, "LDA against r²SCAN+rVV10": {"on_each_member's_sign": {"agree": 3, "disagree": 0}, "on_each_pair's_order": {"agree": 3, "disagree": 0}, "mean_difference": -0.0333, "mean_absolute_difference_as_percent_of_the_mean_size": 0.7, "mean_absolute_difference_in_changes_between_members_as_percent_of_their_mean_size": 11.9}, "HSE06 against r²SCAN+rVV10": {"on_each_member's_sign": {"agree": 3, "disagree": 0}, "on_each_pair's_order": {"agree": 3, "disagree": 0}, "mean_difference": -0.133, "mean_absolute_difference_as_percent_of_the_mean_size": 0.6, "mean_absolute_difference_in_changes_between_members_as_percent_of_their_mean_size": 2.4}}}, {"quantity": "the polar phase's e33, in C/m²", "methods_and_checks": ["DFT, for one domain at 0 K, from structures that the learned potential PET-MAD proposed. Each functional has its own relaxations. Signs are for an axis along the polarisation, as counted from the fluorite structure. This quantity wasn't checked against measurements in HfO2 or ZrO2."], "members": [{"member": "Hf0.5Zr0.5O2", "r²SCAN+rVV10": -1.37, "r²SCAN": -1.2, "PBEsol": -1.28, "LDA": -1.46, "HSE06": -1.16}, {"member": "HfO2", "r²SCAN+rVV10": -1.3, "r²SCAN": -1.17, "PBEsol": -1.23, "LDA": -1.36, "HSE06": -1.17}, {"member": "ZrO2", "r²SCAN+rVV10": -1.45, "r²SCAN": -1.25, "PBEsol": -1.35, "LDA": -1.57, "HSE06": -1.16}], "agreement": {"margin": 0.015, "all methods": {"on_each_member's_sign": {"agree": 3, "disagree": 0}, "on_each_pair's_order": {"agree": 0, "disagree": 0, "too_close_to_tell": 3}}, "r²SCAN against r²SCAN+rVV10": {"on_each_member's_sign": {"agree": 3, "disagree": 0}, "on_each_pair's_order": {"agree": 3, "disagree": 0}, "mean_difference": 0.167, "mean_absolute_difference_as_percent_of_the_mean_size": 12.1, "mean_absolute_difference_in_changes_between_members_as_percent_of_their_mean_size": 46.7}, "PBEsol against r²SCAN+rVV10": {"on_each_member's_sign": {"agree": 3, "disagree": 0}, "on_each_pair's_order": {"agree": 3, "disagree": 0}, "mean_difference": 0.0867, "mean_absolute_difference_as_percent_of_the_mean_size": 6.3, "mean_absolute_difference_in_changes_between_members_as_percent_of_their_mean_size": 20.0}, "LDA against r²SCAN+rVV10": {"on_each_member's_sign": {"agree": 3, "disagree": 0}, "on_each_pair's_order": {"agree": 3, "disagree": 0}, "mean_difference": -0.09, "mean_absolute_difference_as_percent_of_the_mean_size": 6.6, "mean_absolute_difference_in_changes_between_members_as_percent_of_their_mean_size": 40.0}, "HSE06 against r²SCAN+rVV10": {"on_each_member's_sign": {"agree": 3, "disagree": 0}, "on_each_pair's_order": {"agree": 0, "disagree": 0, "too_close_to_tell": 3}, "mean_difference": 0.21, "mean_absolute_difference_as_percent_of_the_mean_size": 15.3, "mean_absolute_difference_in_changes_between_members_as_percent_of_their_mean_size": 106.7}}}, {"quantity": "the polar phase's d33 with its plane clamped, in pm/V", "methods_and_checks": ["DFT, for one domain at 0 K, from structures that the learned potential PET-MAD proposed. Each functional has its own relaxations. Signs are for an axis along the polarisation, as counted from the fluorite structure. This quantity wasn't checked against measurements in HfO2 or ZrO2."], "members": [{"member": "Hf0.5Zr0.5O2", "r²SCAN+rVV10": -3.59, "r²SCAN": -3.12, "PBEsol": -3.48, "LDA": -3.83, "HSE06": -2.92}, {"member": "HfO2", "r²SCAN+rVV10": -3.27, "r²SCAN": -2.93, "PBEsol": -3.23, "LDA": -3.45, "HSE06": -2.89}, {"member": "ZrO2", "r²SCAN+rVV10": -3.9, "r²SCAN": -3.33, "PBEsol": -3.74, "LDA": -4.2, "HSE06": -2.97}], "agreement": {"margin": 0.05, "all methods": {"on_each_member's_sign": {"agree": 3, "disagree": 0}, "on_each_pair's_order": {"agree": 1, "disagree": 0, "too_close_to_tell": 2}}, "r²SCAN against r²SCAN+rVV10": {"on_each_member's_sign": {"agree": 3, "disagree": 0}, "on_each_pair's_order": {"agree": 3, "disagree": 0}, "mean_difference": 0.46, "mean_absolute_difference_as_percent_of_the_mean_size": 12.8, "mean_absolute_difference_in_changes_between_members_as_percent_of_their_mean_size": 36.5}, "PBEsol against r²SCAN+rVV10": {"on_each_member's_sign": {"agree": 3, "disagree": 0}, "on_each_pair's_order": {"agree": 3, "disagree": 0}, "mean_difference": 0.103, "mean_absolute_difference_as_percent_of_the_mean_size": 2.9, "mean_absolute_difference_in_changes_between_members_as_percent_of_their_mean_size": 19.0}, "LDA against r²SCAN+rVV10": {"on_each_member's_sign": {"agree": 3, "disagree": 0}, "on_each_pair's_order": {"agree": 3, "disagree": 0}, "mean_difference": -0.24, "mean_absolute_difference_as_percent_of_the_mean_size": 6.7, "mean_absolute_difference_in_changes_between_members_as_percent_of_their_mean_size": 19.0}, "HSE06 against r²SCAN+rVV10": {"on_each_member's_sign": {"agree": 3, "disagree": 0}, "on_each_pair's_order": {"agree": 1, "disagree": 0, "too_close_to_tell": 2}, "mean_difference": 0.66, "mean_absolute_difference_as_percent_of_the_mean_size": 18.4, "mean_absolute_difference_in_changes_between_members_as_percent_of_their_mean_size": 87.3}}}, {"quantity": "the tetragonal phase's mean static permittivity", "methods_and_checks": ["DFT, for one domain at 0 K, from structures that the learned potential PET-MAD proposed. Each functional has its own relaxations. Against measurements, the static permittivity of stress-free cells in r²SCAN+rVV10 had errors of −31 to +145% (8 values) in HfO2 and its alloys and −11 to +27% (6 values) in ZrO2 and its alloys."], "members": [{"member": "Hf0.5Zr0.5O2", "r²SCAN+rVV10": 46.4, "r²SCAN": 58.7, "PBEsol": 49.3, "LDA": 38.7, "HSE06": 49.9}, {"member": "HfO2", "note": "In r²SCAN and HSE06 the tetragonal cell has distorted with the cell's own period, and only 53% of the Hf and Zr that could have eight bonds keep them. That can halve its permittivity. The other methods are in a less distorted form.", "r²SCAN+rVV10": 56.6, "r²SCAN": 38.0, "PBEsol": 59.3, "LDA": 42.5, "HSE06": 35.4}, {"member": "ZrO2", "r²SCAN+rVV10": 40.7, "r²SCAN": 46.3, "PBEsol": 43.3, "LDA": 35.8, "HSE06": 43.3}], "agreement": {"margin": 0.4, "all methods": {"on_each_member's_sign": {"agree": 3, "disagree": 0}, "on_each_pair's_order": {"agree": 1, "disagree": 2}}, "r²SCAN against r²SCAN+rVV10": {"on_each_member's_sign": {"agree": 3, "disagree": 0}, "on_each_pair's_order": {"agree": 1, "disagree": 2}, "mean_difference": -0.233, "mean_absolute_difference_as_percent_of_the_mean_size": 25.4, "mean_absolute_difference_in_changes_between_members_as_percent_of_their_mean_size": 194.3}, "PBEsol against r²SCAN+rVV10": {"on_each_member's_sign": {"agree": 3, "disagree": 0}, "on_each_pair's_order": {"agree": 3, "disagree": 0}, "mean_difference": 2.73, "mean_absolute_difference_as_percent_of_the_mean_size": 5.7, "mean_absolute_difference_in_changes_between_members_as_percent_of_their_mean_size": 1.9}, "LDA against r²SCAN+rVV10": {"on_each_member's_sign": {"agree": 3, "disagree": 0}, "on_each_pair's_order": {"agree": 3, "disagree": 0}, "mean_difference": -8.9, "mean_absolute_difference_as_percent_of_the_mean_size": 18.6, "mean_absolute_difference_in_changes_between_members_as_percent_of_their_mean_size": 57.9}, "HSE06 against r²SCAN+rVV10": {"on_each_member's_sign": {"agree": 3, "disagree": 0}, "on_each_pair's_order": {"agree": 1, "disagree": 2}, "mean_difference": -5.03, "mean_absolute_difference_as_percent_of_the_mean_size": 19.0, "mean_absolute_difference_in_changes_between_members_as_percent_of_their_mean_size": 155.3}}}, {"quantity": "the monoclinic phase's mean static permittivity", "methods_and_checks": ["DFT, for one domain at 0 K, from structures that the learned potential PET-MAD proposed. Each functional has its own relaxations. Against measurements, the static permittivity of stress-free cells in r²SCAN+rVV10 had errors of −31 to +145% (8 values) in HfO2 and its alloys and −11 to +27% (6 values) in ZrO2 and its alloys."], "members": [{"member": "Hf0.5Zr0.5O2", "r²SCAN+rVV10": 18.2, "r²SCAN": 18.6, "PBEsol": 19.1, "LDA": 18.1, "HSE06": 18.0}, {"member": "HfO2", "r²SCAN+rVV10": 17.0, "r²SCAN": 17.4, "PBEsol": 17.9, "LDA": 17.1, "HSE06": 16.7}, {"member": "ZrO2", "r²SCAN+rVV10": 19.4, "r²SCAN": 19.7, "PBEsol": 20.2, "LDA": 19.1, "HSE06": 19.0}], "agreement": {"margin": 0.2, "all methods": {"on_each_member's_sign": {"agree": 3, "disagree": 0}, "on_each_pair's_order": {"agree": 3, "disagree": 0}}, "r²SCAN against r²SCAN+rVV10": {"on_each_member's_sign": {"agree": 3, "disagree": 0}, "on_each_pair's_order": {"agree": 3, "disagree": 0}, "mean_difference": 0.367, "mean_absolute_difference_as_percent_of_the_mean_size": 2.0, "mean_absolute_difference_in_changes_between_members_as_percent_of_their_mean_size": 4.2}, "PBEsol against r²SCAN+rVV10": {"on_each_member's_sign": {"agree": 3, "disagree": 0}, "on_each_pair's_order": {"agree": 3, "disagree": 0}, "mean_difference": 0.867, "mean_absolute_difference_as_percent_of_the_mean_size": 4.8, "mean_absolute_difference_in_changes_between_members_as_percent_of_their_mean_size": 4.2}, "LDA against r²SCAN+rVV10": {"on_each_member's_sign": {"agree": 3, "disagree": 0}, "on_each_pair's_order": {"agree": 3, "disagree": 0}, "mean_difference": -0.1, "mean_absolute_difference_as_percent_of_the_mean_size": 0.9, "mean_absolute_difference_in_changes_between_members_as_percent_of_their_mean_size": 16.7}, "HSE06 against r²SCAN+rVV10": {"on_each_member's_sign": {"agree": 3, "disagree": 0}, "on_each_pair's_order": {"agree": 3, "disagree": 0}, "mean_difference": -0.3, "mean_absolute_difference_as_percent_of_the_mean_size": 1.6, "mean_absolute_difference_in_changes_between_members_as_percent_of_their_mean_size": 8.3}}}]}